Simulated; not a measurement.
{"formula": "Ca4HgCl8", "space_group": "C2/m", "property": "orbital make-up of the electronic states", "method": {"name": "r²SCAN+rVV10, with Löwdin's projections of the states", "program": "our DFT code", "known_error": "In our tests on 61 crystals, our DFT code and VASP agreed within 0.05 eV on a centre and 1 point on a share nine times in ten, but another choice of orbitals often changes a share by 10 to 60% of itself, and typically moves a centre by 0.1 eV, or by 0.3 for an early metal's d and 0.7 for a metal's p."}, "notes": ["Our DFT code projects the states on free atoms' orbitals, made orthogonal by Löwdin's method, and our own script averages over energy, so counts and shares are approximate.", "A shell's centre is the mean energy of the middle 80% of its filled states, over all its element's atoms, and its marks are the means around their 10% and 90% points. Its count includes its share of the bonds, so a formally empty shell has one too.", "Energies are from the valence-band top, and states are counted down to −17 eV. A shell may have gaps between its marks, so its centre is a mean and needn't be a level. Weight in a distant band can pull a mark far out, and the centre too.", "The shares of the highest filled and the lowest empty state are means over any states that are degenerate with them. Those within 0.3 eV can differ, since a flatter band nearby can outweigh that state.", "The empty d shell of Ca is projected on for the shares, and not for the counts.", "The d shell of Ca is wide enough to take in part of the neighbours' states, so its weight in the filled states can be too high.", "These states are calculated without spin–orbit coupling, which would split Hg 5d.", "The remaining notes are on the crystal's structure and ground state.", "The gap of a halide in r²SCAN+rVV10 is typically 25 to 35% too narrow, by our tests."], "caution": "Some of these results are doubtful; see the notes after them.", "structure": {"cell": {"a": 18.914, "b": 4.078, "c": 12.695, "beta": 129.19}, "sites": [["Ca", "4i", 0.1419, 0, 0.4563], ["Ca", "4i", 0.3395, 0, 0.1758], ["Hg", "2a", 0, 0, 0], ["Cl", "4i", 0.0412, 0, 0.749], ["Cl", "4i", 0.2834, 0, 0.9171], ["Cl", "4i", 0.3281, 0, 0.6542], ["Cl", "4i", 0.3766, 0, 0.4202]], "relaxed_in": "r²SCAN+rVV10", "starting_structure": "a calculated one from the Alexandria database"}, "values": {"filled_shells": {"Hg 5d": {"electrons_per_atom": 10.0, "centre_eV": -3.96, "lower_mark_eV": -4.1, "upper_mark_eV": -3.8}, "Cl 3p": {"electrons_per_atom": 5.8, "centre_eV": -3.21, "lower_mark_eV": -4.1, "upper_mark_eV": -2.5}}, "shares_within_0.3_eV_of_the_valence_band_top_percent": {"Cl 3p": 5, "Ca 3d": 1, "the rest": 94}, "shares_within_0.3_eV_of_the_conduction_band_bottom_percent": {"Ca 3d": 76, "Cl 3p": 4, "the rest": 19}, "shares_of_the_highest_filled_state_percent": {"Cl 3p": 4, "Ca 3d": 1, "the rest": 95}, "shares_of_the_lowest_empty_state_percent": {"Ca 3d": 82, "Cl 3p": 5, "the rest": 13}}, "ground_state": {"method": "r²SCAN+rVV10", "program": "our DFT code", "energy_above_hull_meV_per_atom": 53, "magnetic_order": "none"}, "notes_on_the_results": {"notes": ["The rest of the states lies in shells that aren't named, such as most elements' outer s, or in no orbital, as between the atoms. At the valence-band top it is so large that the named shells are a poor description. Most metals' empty p shells aren't projected on, so their neighbours' counts and shares take in part of that weight."]}, "run_times": {"this_property": ["Our DFT code, r²SCAN+rVV10 single point with density of states, 2 runs (13 atoms, 7×7×7 k-mesh, 14×14×14 k-mesh for the density of states): 2.6 to 3.2 min each on 16 vCPUs (Intel Xeon).", "Of these, the runs added for the analysis of the shells (methods run: r²SCAN+rVV10) used 51 vCPU-minutes.", "Of these, the runs added for the analysis of the band edges (methods run: r²SCAN+rVV10) used 42 vCPU-minutes.", "A calculation may also rest on runs that weren't added for it."]}}